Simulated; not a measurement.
{"defect": "a dangling bond on Si, backed by three N", "passivant": "B in place of the Si", "place": "5.1 Å into the amorphous Si₃N₄ from interface 2, the N face, (000-1), of GaN under Si₃N₄", "stack": "Si₃N₄ on the polar faces of GaN", "series": ["one dangling bond's passivants (at H166, a dangling bond on Si, backed by three N) in a stack of Si₃N₄ on the polar faces of GaN, by the passivant", "B in place of the Si on the dangling bonds in a stack of Si₃N₄ on the polar faces of GaN", "B in place of the X (X is the site's own atom), at the dangling bond that H166 leaves in a stack of Si₃N₄ on the polar faces of Al₀.₂₅Ga₀.₇₅N, and in stacks of the same bonding, by the channel's share of Al"], "model": "The clean cell has 292 atoms and is 11.5 × 11.5 Å in the plane. It repeats 12 Å of GaN and 11 Å of amorphous Si₃N₄, with no vacuum. In the plane the GaN has r²SCAN's lattice constant (a = 3.184 Å). The film is one small network of about 3.0 g/cm³, which stands in for the glass. 10% of its atoms are H, which its band edges and permittivity leave out. Interface 1 has 13 Ga–N bonds to the film. Interface 2 has seven N–Si bonds to the film, with three threefold N atoms left unbonded to it. Both faces' bonding was chosen by counting electrons, to fill every bond and to offset the crystal's polarisation. In r²SCAN the highest filled level, which lies mostly on N in the film, is 0.4 eV over the channel's valence edge. The cell has one twofold N atom, five fourfold N atoms and one fivefold Si atom. The cell is one of 48 networks that were annealed by switching bonds under a model of springs, with 21 H atoms on chosen sorts of site. The learned potential PET-MAD relaxed the lowest, and r²SCAN chose among eight for a low energy, a clean gap, a small field in the channel and a usual density. The cell was aged until 47 anneals and pushes with PET-MAD proposed nothing that r²SCAN put 0.01 eV lower. r²SCAN then relaxed its atoms and its period. A real interface has many local structures, and this is only one.", "method": "Plane-wave PAW DFT in our DFT code, with waves that fade out about a cutoff of 510 eV and end at 561, the one k-point (¼, ¼, ¼) and 0.01 eV of Gaussian smearing. The meta-GGA r²SCAN and the screened hybrid HSE06 each relaxed all the atoms, at a fixed lattice. The learned potential PET-MAD, which knows no charge, relaxed 12 starts of the bare defect and 14 with the passivant, and proposed their forms. Rough neutral single points, and then the relaxed states' orbitals, suggested which charges could be stable with the Fermi level between about 0.2 and 4.8 eV on HSE06's scale below. No charge past ±4 was tried, nor past ±2 in a cell that differs from the clean one only by an O atom or an added H. r²SCAN relaxed the likeliest forms, and any that were built by rule, with the charge +1, 0 or −1 when bare and +2, 0 or −2 with the passivant. HSE06 relaxed the lowest of them, and further starts. Each charge's lowest state was then solved again with a free spin and a search for lower electronic states. A charge counts only if it stays at the defect, and its periodic images are removed by this study's own solution of Komsa and Pasquarello's model for layered dielectrics. The single points are only of the charges that HSE06 holds. So small a cell can't show a shallow level. A layer's band edges are calculated apart, in the same functional on a k-mesh, and lined up by the potential at its inner atoms. They are the bulk material's, and lack a thin layer's confinement, though a monolayer's are those of the lone sheet. A crystal's have r²SCAN's shift from spin–orbit coupling, which nothing else has, and a glass's lie in the tails of its bands. No energy has vibrations or temperature.", "known_errors": "Against 10 measured activation energies of H₂'s reaction with dangling bonds and of the H's loss, with zero-point terms, HSE06 was 0.35 eV off on average (16% of their size). That missed our marks, but beat predicting no change between like cases. The others' mean misses were: HISS 0.36 eV (17%), r²SCAN 0.39 eV (18%). At the Si and Ge of a channel, its barriers counted from H₂ in the gas were on average 0.33 eV too low (21%), and its energies to free an H atom 0.48 eV too high (18%). Some of the measured barriers count from H₂ dissolved in the oxide, which could move that first error by 0.1 eV (6%) either way. Those are all in Si, SiGe, SiC or SiO₂, and no other material's, passivant's or step's energy was checked. r²SCAN's anharmonic X–H stretches were on average 2.6% from 12 measured ones, some of them on free surfaces. That failed our check, as it did no better between like cases than predicting no change. Against 10 measured levels of dangling bonds at Si and SiC under SiO₂, HSE06 was 0.58 eV off on average (28% of the gap). That failed our check, as it did no better between like cases than predicting no change. On Si its +1/0 levels were on average 0.31 eV too low (28%), and its 0/−1 levels 0.13 eV too high (12%). On SiC those of a C adatom over a second-layer C, which may not be the measured centre, were 2.01 eV too high (62%). On the hollow site, which was tried afterwards, its +1/0 level was 0.43 eV too low (13%), and its 0/−1 level 0.92 eV too high (28%). Against 46 measured levels of main-group defects in bulk crystals, placed in the middle of such stacks' channels, HSE06 gave a value for 43, and was 0.13 eV off on average (7% of the gap). That missed our marks, but beat predicting no change between like cases. Against 24 measured levels of transition metals placed likewise, HSE06 was 0.18 eV off on average (13% of the gap). That passed our check. Against 9 measured levels in insulators, which are less surely assigned, HSE06 gave a value for 7, and was 0.54 eV off on average (8% of the insulator's calculated gap), mostly too low. That missed our marks, but beat predicting no change between like cases. Against 36 measured valence offsets at insulators, HSE06 was 0.73 eV off on average (36% of their size), mostly too low. That missed our marks, but beat predicting no change between like cases. HSE06's isotropic hyperfine couplings were a median of 22% from 9 measured ones. That missed our marks, but beat predicting no change between like cases. This stack's HSE06 barrier for holes from amorphous Si₃N₄ into GaN, at its (0001) face, is 0.10 eV (23%) over the median of 4 laboratories' measurements, which span 1.6 eV. This stack's HSE06 barrier for holes from GaN into amorphous Si₃N₄, at its (000-1) face, is 0.51 eV (11% of the latter layer's calculated gap) under the median of 2 laboratories' measurements. At the nitride's K centre (a dangling bond on Si with three N behind it), HSE06 had the neutral's spin on that Si, as measured, at 6 of 6 sites, and the measured negative U at 2 of 6 sites (with no value at 1). The mean of its two levels was 1.22 eV too low (27% of the gap). This is no independent check. A 4×4 k-mesh moved r²SCAN's formation energies of seven defects by up to 0.03 eV (about 1%) in a stack on Si that is 12 Å wide, and a Si vacancy's by 0.18 eV (about 5%) in one of 11 Å. The search for forms had one round unless the method says two, and it can miss a lower one, above all in a glass. After one round, a harder search put some charge over 0.1 eV lower in r²SCAN in 18 of 70 random defects, by 0.55 eV on average (19% of those formation energies) and up to 1.3. After two, a third round did so in 8 of 50 others, by 0.47 eV on average (23% of those formation energies) and up to 1.0. A state with fewer than two unpaired electrons had our DFT code's light search for lower electronic states, and its standard one lowered none of 180 such states. In 139 defects, VASP's r²SCAN levels on the same structures differed by 0.02 eV on average (0.8% of the first layer's HSE06 gap). In 73 cases drawn at random, a wider search from another seed found a passivated form over 0.1 eV lower in r²SCAN for 21, by up to 3.44 eV (74% of its binding energy). In 69 cases, VASP's r²SCAN binding energy on the same structures differed by 0.03 eV on average (0.5%).", "notes": ["In HSE06 the valence band of amorphous Si₃N₄ reaches into the gap of GaN, to 0.43 eV, so a level or a Fermi level under that lies in that band.", "Bare: The defect may have further levels in its own layer's wider gap, since a charge whose orbital lies in the bands of GaN can't be kept on it here.", "Bare: A level within about 1 eV of an edge of amorphous Si₃N₄ may be that of a carrier which the glass traps by itself, beside the defect.", "With the passivant: Other charges were tried only in r²SCAN, which gave none that HSE06 took up. This cell can't show a shallow level.", "With the passivant: The defect may have further levels in its own layer's wider gap, since a charge whose orbital lies in the bands of GaN can't be kept on it here."], "conventions": "Edges, levels and orbitals count from each functional's own valence edge of GaN, where that layer comes nearest to the bare defect. A built-in field makes that edge vary with depth, which moves any energy that changes the charge. A binding energy is what it takes to remove the passivant, and a reaction energy is negative where passivation gives energy off. A solid element has its r²SCAN structure, a dense k-mesh, and no spin unless it's Cr, Mn, Fe, Co or Ni. An energy at an edge or at mid-gap has the Fermi level there in GaN, and each defect in its lowest held charge. Atoms keep their numbers in the clean stack, added ones follow those, and z runs across the layers. Each near atom is at its periodic image nearest the defect, so a bond may cross the cell's edge. An IAO charge is an atom's charge in our DFT code's intrinsic atomic orbitals.", "band_edges_eV": {"HSE06": {"GaN": {"valence": 0.0, "conduction": 3.21}, "amorphous Si₃N₄": {"valence": 0.43, "conduction": 4.87}}, "HISS": {"GaN": {"valence": 0.0, "conduction": 4.06}, "amorphous Si₃N₄": {"valence": 0.35, "conduction": 5.62}}, "TASK": {"GaN": {"valence": 0.0, "conduction": 3.11}, "amorphous Si₃N₄": {"valence": 0.52, "conduction": 5.03}}, "r²SCAN": {"GaN": {"valence": 0.0, "conduction": 2.36}, "amorphous Si₃N₄": {"valence": 0.5, "conduction": 4.05}}, "G₀W₀ from HSE06, in the bulk crystal, on HSE06's scale, with no like correction to the defect's levels": {"known_error": "G₀W₀'s edges aren't shown to be better than the hybrids'. It has no vertex terms or vibrations, its gap of Si is 1.41 eV, or 26% over the 1.12 measured at room temperature, and a start from r²SCAN made seven crystals' gaps 6 to 15% narrower.", "GaN": {"valence": -0.8, "conduction": 3.11}}}, "reaction_energy_at_mid-gap_eV": {"exchanging atoms with α-rhombohedral B and Si": {"HSE06": -1.52, "HISS": -1.43, "r²SCAN": -1.35}}, "effect on the gap of GaN": {"bare, it has a deep level in the gap; with the passivant, it is neutral across the gap": ["HSE06", "HISS", "r²SCAN"]}, "lowest_held_charges_as_the_Fermi_level_rises_through_that_gap": {"bare": {"HSE06": ["+1", "0", "−1"], "HISS": ["+1", "0", "−1"], "TASK": ["+1", "0", "−1"], "r²SCAN": ["+1", "0"]}, "passivated": {"HSE06": ["0"], "HISS": ["0"], "r²SCAN": ["0"]}}, "charge_transition_levels_eV": {"bare": {"+1/0": {"HSE06": 1.59, "HISS": 1.92, "TASK": 1.19, "r²SCAN": 0.97}, "0/−1": {"HSE06": 2.92, "HISS": 3.48, "TASK": 2.77, "r²SCAN": 2.4}}, "passivated": "No deep level was found."}, "agreement_of_the_functionals": {"all_give_the_reaction_with_the_elements_one_sign": true, "all_give_one_effect_on_the_gap": true}, "bare_at_mid-gap_in_HSE06": [{"charge": "0", "net_spin_moment_mu_B": 1, "atoms": [{"atom": "Si165", "bonds_angstrom": {"N287": 1.698, "N257": 1.716, "N252": 1.752}, "bond_angles_degrees": [97.9, 104.4, 116.0], "iao_charge": 1.09, "iao_charge_in_the_clean_stack": 1.24}], "largest_move_of_a_host_atom_angstrom": {"within 5 Å": 0.03, "beyond": 0.01}, "hirshfeld_spins": {"Si165": 0.57}, "hyperfine_couplings_MHz": [{"atom": "Si165", "isotope": "Si-29", "isotropic": -834.5, "principal_values": [-959.6, -772.5, -771.2]}, {"atom": "N252", "isotope": "N-14", "isotropic": 27.3, "principal_values": [23.8, 24.0, 34.3]}, {"atom": "N287", "isotope": "N-14", "isotropic": 18.1, "principal_values": [15.4, 15.7, 23.3]}, {"atom": "N257", "isotope": "N-14", "isotropic": 12.2, "principal_values": [8.7, 9.0, 18.8]}], "localised_orbitals": [{"eV": 0.97, "spin": "up", "filling": 1.0, "share_on_the_near_atoms": 0.83, "largest_shares": {"Si165": 0.46, "N257": 0.09, "N252": 0.08}}, {"eV": 3.73, "spin": "down", "filling": 0.0, "share_on_the_near_atoms": 0.83, "largest_shares": {"Si165": 0.48}}], "included_correction_for_periodic_images_eV": 0.0}], "passivated_in_HSE06": [{"charge": "0", "net_spin_moment_mu_B": 0, "atoms": [{"atom": "B293", "bonds_angstrom": {"N257": 1.426, "N287": 1.452, "N252": 1.483}, "bond_angles_degrees": [111.7, 116.3, 128.7], "iao_charge": 0.4}], "new_bonds_angstrom": {"N252–B293": 1.48, "N257–B293": 1.43, "N287–B293": 1.45}, "largest_move_of_a_host_atom_angstrom": {"within 5 Å": 0.69, "beyond": 0.08}, "included_correction_for_periodic_images_eV": 0.0, "near_atoms_angstrom": {"B293": [0.0, 0.0, 0.0], "N257": [0.08, -1.4, 0.23], "N287": [1.01, 0.45, -0.94], "N252": [-0.74, 0.79, 1.01], "Si233": [2.28, 0.55, 0.26], "Si189": [-1.23, -1.78, 1.27], "Si210": [1.75, -2.06, -0.11], "N260": [1.61, 1.81, 1.22], "Si230": [0.39, 1.35, 2.33], "Si212": [-1.75, 2.09, 0.54], "H170": [0.66, -0.92, -2.75], "N279": [2.66, -1.0, 0.93], "Si225": [1.43, 1.56, -2.18], "N247": [-1.23, 2.78, -1.01], "N273": [-2.9, -1.06, 1.04], "N246": [1.25, 0.02, 3.21], "N248": [-0.96, -1.63, 3.03]}}], "charges_tried_and_not_held_with_the_passivant": {"r²SCAN": {"+2": "a hole lay in the stack's own filled states, wholly or in part", "−2": "an electron lay in the stack's own empty states, wholly or in part"}}, "run_times": ["r²SCAN relaxation in our DFT code, 5 runs (291 to 292 atoms): 60 to 187 s each on 16 vCPUs (AMD EPYC).", "search of the defect's forms with the learned potential PET-MAD, 2 runs (291 atoms): 409 to 431 s each on 16 vCPUs (AMD EPYC).", "r²SCAN single point with a search for lower states in our DFT code, 4 runs (291 to 292 atoms): 124 to 219 s each on 16 vCPUs (AMD EPYC).", "r²SCAN rough single points on the proposed forms in our DFT code, 3 runs (291 atoms): 27 to 292 s each on 16 vCPUs (AMD EPYC, Intel Xeon).", "HSE06 relaxation in our DFT code (292 atoms): 520 s on 16 vCPUs (AMD EPYC).", "HSE06 single point with a search for lower states in our DFT code (292 atoms): 599 s on 32 vCPUs (AMD EPYC).", "HSE06 relaxation in our DFT code, 3 runs (291 atoms): 19 to 28 s each on one H200.", "HSE06 single point with a search for lower states in our DFT code, 3 runs (291 atoms): 36 to 45 s each on one H200.", "HISS single point with a search for lower states in our DFT code, 3 runs (291 atoms): 51 to 82 s each on one H200.", "HISS single point with a search for lower states in our DFT code (292 atoms): 620 s on 32 vCPUs (AMD EPYC).", "TASK single point with a search for lower states in our DFT code, 4 runs (291 to 292 atoms): 132 to 305 s each on 16 vCPUs (AMD EPYC).", "r²SCAN relaxation in our DFT code, 4 runs (291 atoms): 15 to 20 s each on one H100.", "r²SCAN single point with a search for lower states in our DFT code (291 atoms): 18 s on one H100.", "HSE06 relaxation in our DFT code (291 atoms): 29 s on one H100.", "HSE06 single point with a search for lower states in our DFT code (291 atoms): 41 s on one H100.", "HISS single point with a search for lower states in our DFT code (291 atoms): 54 s on one H100."]}